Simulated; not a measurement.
{"formula": "MnNiCuZn", "space_group": "F-43m", "property": "Bader charges", "method": {"name": "r²SCAN, with Bader's analysis of the density", "program": "our DFT code", "known_error": "In our tests on over 100 crystals, our DFT code's and VASP's mean charges of an element differed by 0.01 e in the median, and by about 0.3 e at most, in perchlorates, where our DFT code's match a calculation with all the electrons."}, "notes": ["A Bader charge is not an oxidation state: in a salt it's usually smaller, and in an alloy it also counts how the atoms share the space.", "Our own script averages the atoms' charges, and gives any maximum of the density on a bond between two like atoms of a non-metal or metalloid to those atoms.", "Electrons between the atoms, as in an electride, count as an atom's unless the density has a maximum there.", "The remaining notes are on the crystal's structure and ground state.", "r²SCAN can give a metal moments that are too large, or that the real one lacks, and can choose the wrong order."], "values": {"mean_charges_e": {"Mn": 0.64, "Ni": -0.46, "Cu": -0.31, "Zn": 0.13}, "mean_basin_volumes_Å3": {"Mn": 11.2, "Ni": 13.3, "Cu": 12.8, "Zn": 12.0}}, "structure": {"cell": {"a": 5.816}, "sites": [["Mn", "4a", 0, 0, 0], ["Ni", "4c", 0.25, 0.25, 0.25], ["Cu", "4d", 0.75, 0.75, 0.75], ["Zn", "4b", 0.5, 0.5, 0.5]], "relaxed_in": "r²SCAN", "starting_structure": "a calculated one from the Alexandria database"}, "ground_state": {"method": "r²SCAN", "program": "our DFT code", "energy_above_hull_meV_per_atom": 51, "magnetic_order": "ferromagnetic"}, "run_times": {"this_property": ["Our DFT code, r²SCAN single point with Bader charges (4 atoms, 16×16×16 k-mesh, spin-polarised): 88 s on 4 vCPUs (Intel Xeon)."]}}